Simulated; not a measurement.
{"series": "Adsorption of H2O on β-Ga₂O₃(010), beyond DFT", "what_changes": "how the surface is ended", "about": "These values are gathered from the members' own records, and the series may have further members that aren't given here. A pair of members is compared in the methods that have both. The methods disagree on it if two put it in opposite orders, each by more than any stated margin, and it's otherwise too close to tell if one is within that margin. Signs are counted likewise. A percentage is null where the mean size is within the margin. Agreement between methods doesn't show that they're right.", "quantities": [{"quantity": "adsorption energy, in eV", "methods_and_checks": ["Plane-wave PAW DFT, with one adsorbate in a periodic slab's cell. A learned potential proposed the poses, r²SCAN+rVV10 relaxed the best, and the other functionals took its lowest structure, which they relaxed again on metals and left as it was elsewhere, so another form may be lower in them. Each value is for the lowest structure found in which the adsorbate stays whole, counted from the clean slab and the free adsorbate, and is negative for binding. A member that reacted in every start, or in effect in its lowest structure, is missing. Reactions weren't searched for and no barrier was calculated, so a member with no remark on a lower product may be only metastable too. Members can also differ in their cell, as each one's coverage shows, and unlike surfaces in their slab's thickness and in how fully they're ended. The methods beyond DFT are single points on r²SCAN+rVV10's structures. The RPA takes the whole slab and PBEsol's orbitals, and rSE adds renormalised single excitations. A CCSD(T)-corrected value is RPA+rSE's on the slab, or failing that r²SCAN+rVV10's, plus CCSD(T)'s difference from it on a capped cluster."], "members": [{"member": "bare β-Ga₂O₃(010)", "note": "0.7 per nm²; O bonded to the surface's Ga at 1.94 Å, hydrogen-bonded; counted from a metastable form of the clean slab; in RPA+rSE its class passed our check against measurements", "RPA+rSE": -1.58, "RPA": -1.51, "r²SCAN+rVV10": -1.75, "rev-vdW-DF2": -1.53, "RPBE-D3": -1.33, "HSE06-D3": -1.65, "ωB97M-V": -1.65}, {"member": "fluorinated β-Ga₂O₃(010), with 2.9 terminal F and 8.7 bridging F per nm²", "note": "0.7 per nm²; O bonded to the surface's Ga at 1.95 Å, hydrogen-bonded; counted from a metastable form of the clean slab; in r²SCAN+rVV10 its class is unchecked against measurements; in RPA+rSE its class is unchecked against measurements", "RPA+rSE": -1.59, "RPA": -1.52, "r²SCAN+rVV10": -1.72, "rev-vdW-DF2": -1.48, "RPBE-D3": -1.25, "HSE06-D3": -1.58, "ωB97M-V": -1.61}, {"member": "hydroxylated β-Ga₂O₃(010), with 5.8 terminal OH and 5.8 bridging OH per nm²", "note": "0.7 per nm²; O bonded to the surface's Ga at 2.07 Å, hydrogen-bonded; counted from a metastable form of the clean slab; in r²SCAN+rVV10 its class is unchecked against measurements; in RPA+rSE its class is unchecked against measurements", "RPA+rSE": -0.93, "RPA": -0.73, "r²SCAN+rVV10": -0.98, "rev-vdW-DF2": -0.77, "RPBE-D3": -0.68, "HSE06-D3": -0.81, "ωB97M-V": -0.88}], "agreement": {"margin": 0.05, "all methods": {"on_each_member's_sign": {"agree": 3, "disagree": 0}, "on_each_pair's_order": {"agree": 2, "disagree": 0, "too_close_to_tell": 1}}, "RPA against RPA+rSE": {"on_each_member's_sign": {"agree": 3, "disagree": 0}, "on_each_pair's_order": {"agree": 2, "disagree": 0, "too_close_to_tell": 1}, "mean_difference": 0.113, "mean_absolute_difference_as_percent_of_the_mean_size": 8.3, "mean_absolute_difference_in_changes_between_members_as_percent_of_their_mean_size": 19.7}, "r²SCAN+rVV10 against RPA+rSE": {"on_each_member's_sign": {"agree": 3, "disagree": 0}, "on_each_pair's_order": {"agree": 2, "disagree": 0, "too_close_to_tell": 1}, "mean_difference": -0.117, "mean_absolute_difference_as_percent_of_the_mean_size": 8.5, "mean_absolute_difference_in_changes_between_members_as_percent_of_their_mean_size": 18.2}, "rev-vdW-DF2 against RPA+rSE": {"on_each_member's_sign": {"agree": 3, "disagree": 0}, "on_each_pair's_order": {"agree": 2, "disagree": 0, "too_close_to_tell": 1}, "mean_difference": 0.107, "mean_absolute_difference_as_percent_of_the_mean_size": 7.8, "mean_absolute_difference_in_changes_between_members_as_percent_of_their_mean_size": 16.7}, "RPBE-D3 against RPA+rSE": {"on_each_member's_sign": {"agree": 3, "disagree": 0}, "on_each_pair's_order": {"agree": 2, "disagree": 0, "too_close_to_tell": 1}, "mean_difference": 0.28, "mean_absolute_difference_as_percent_of_the_mean_size": 20.5, "mean_absolute_difference_in_changes_between_members_as_percent_of_their_mean_size": 13.6}, "HSE06-D3 against RPA+rSE": {"on_each_member's_sign": {"agree": 3, "disagree": 0}, "on_each_pair's_order": {"agree": 2, "disagree": 0, "too_close_to_tell": 1}, "mean_difference": 0.02, "mean_absolute_difference_as_percent_of_the_mean_size": 4.9, "mean_absolute_difference_in_changes_between_members_as_percent_of_their_mean_size": 28.8}, "ωB97M-V against RPA+rSE": {"on_each_member's_sign": {"agree": 3, "disagree": 0}, "on_each_pair's_order": {"agree": 2, "disagree": 0, "too_close_to_tell": 1}, "mean_difference": -0.0133, "mean_absolute_difference_as_percent_of_the_mean_size": 3.4, "mean_absolute_difference_in_changes_between_members_as_percent_of_their_mean_size": 18.2}}}]}